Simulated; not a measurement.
{"formula": "ScTiAs2", "space_group": "R-3m", "property": "magnetic ground state among collinear orders", "method": {"name": "r²SCAN", "program": "dft", "known_error": "On metals with no moment on V to Ni or in an f shell in our tests, it told rightly whether a magnet has a net moment or is an antiferromagnet in 4 of 7, gave moments to 7 of 18 that have no magnetic order, and made weak magnets' moments several times too large. Its competing phases and elements may have used any of our builds. Put on one zero, their energies agreed within 0.13 meV per atom in nine of ten, but about one magnetic run in fifty ended in another state."}, "notes": ["The moments are spins alone, and a site's is that within a sphere whose radius is about 0.4 of its atom's shortest bond.", "The polarisation is averaged over about 0.1 eV."], "caution": "Some of these results are doubtful; see the notes after them.", "values": {"magnetic_order": "ferromagnetic", "kind_of_order_is_decided_in_this_method": false, "net_moment_μB_per_formula_unit": 0.42, "magnetisation_T": 0.065, "site_moments_μB": {"Ti": 0.36}, "spin_polarisation_at_fermi_level_percent": 35, "list_of_orders": [{"order": "spins opposed in all of the Ti–Ti pairs at 6.54 Å", "energy_meV_per_magnetic_atom": -1.6}, {"order": "parallel spins", "energy_meV_per_magnetic_atom": 0}, {"order": "no moments", "energy_meV_per_magnetic_atom": 5.1}]}, "structure": {"cell": {"a": 3.748, "c": 18.531}, "sites": [["Sc", "3a", 0, 0, 0], ["Ti", "3b", 0, 0, 0.5], ["As", "6c", 0, 0, 0.2458]], "relaxed_in": "r²SCAN", "starting_structure": "a calculated one from the Alexandria database"}, "ground_state": {"method": "r²SCAN", "program": "dft", "energy_above_hull_meV_per_atom": 51}, "notes_on_the_results": {"notes": ["By their coarse meshes of k-points, the list's energies can be several meV off.", "The magnetic order is undecided, since the lowest states are too close to rank with confidence. One of them has opposed spins and no net moment, and the values are for another. DFT often gives a metal weak moments that the real one lacks, so this one's may not be real.", "No state is clearly lower than this one, of those found from five collinear starts. The list's distances and energies, per Ti, are from rougher runs with fewer k-points, on the structure relaxed from parallel spins. With the full k-points, and relaxed only where that promised a gain, the best other state lies 0.3 meV per Ti lower. That is so slight that parallel spins are shown by convention."]}}